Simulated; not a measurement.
{"formula": "Hf3SbS8", "space_group": "R-3m", "property": "Mössbauer parameters", "of": {"nucleus": "121Sb"}, "method": {"name": "r²SCAN+rVV10", "program": "dft", "known_error": "In our tests its isomer shifts missed 16 measured ones by 0.5 mm/s on average, and its quadrupole couplings missed 83 measured ones of various elements, three of them Sb's, by 10% in the median."}, "notes": ["The parameters are for atoms at rest. Velocities are for the γ ray of 37.13 keV. The coupling is eQVzz, for the ground level's tabulated quadrupole moment Q of −543 mb (Stone, IAEA, INDC(NDS)-0833, 2021).", "The isomer shift is against InSb, from the density at the nucleus by a straight line that is fitted to the measured shifts of 16 sites. In our tests that line put InSb itself at +0.47 mm/s, and not at zero. How well it ranks similar crystals hasn't been tested.", "Spin–orbit coupling is left out, which can move the gradients at and beside Hf and Sb. In our tests it moved some heavy elements' by next to nothing, and Bi's in Bi₂Se₃ by over half."], "values": {"sites": {"Sb": {"isomer_shift_mm_per_s": -2.82, "quadrupole_coupling_mm_per_s": 1.54, "Vzz_1e21_V_per_m2": -3.51, "asymmetry": 0.0, "Vzz_axis": "along c"}}}, "structure": {"cell": {"a": 7.351, "c": 17.873}, "sites": [["Hf", "9d", 0.5, 0, 0.5], ["Sb", "3b", 0, 0, 0.5], ["S", "6c", 0, 0, 0.2463], ["S", "18h", 0.1639, 0.8361, 0.0863]], "relaxed_in": "r²SCAN+rVV10", "starting_structure": "a calculated one from the Alexandria database"}, "ground_state": {"method": "r²SCAN+rVV10", "program": "dft", "energy_above_hull_meV_per_atom": 49, "magnetic_order": "none"}, "notes_on_the_results": {"notes": ["By Löwdin's projections, Sb's valence shell holds 1.65 s and 2.33 p electrons, of which the p orbital along the axis of Vzz holds 0.79 electrons, and the two across it 0.77 each on average. These counts move charge from anions to cations, so they compare only between sites with like neighbours, and to about 0.03 electron. In our tests an imbalance of under 0.2 electron followed the gradient poorly. In a few test crystals an s electron was worth about −19 mm/s of shift, and a p electron +1.", "The remaining notes are on the crystal's structure and ground state.", "The crystal's relaxation began in space group C2/m with 12 atoms in the primitive cell, and ended within 0.03 Å of the higher symmetry of space group R-3m.", "The ground state's Fermi level lies about 0.4 eV below a gap of about 0.6 eV, with 1 hole between them for every 12 atoms."]}, "run_times": {"this_property": ["r²SCAN+rVV10 single point with electric field gradients, 2 runs (12 atoms): 28 s (7×7×7 k-mesh) and 36 s (700 k-points) on 16 vCPUs (Intel Xeon).", "r²SCAN+rVV10 single point (12 atoms, 7×7×7 k-mesh): 42 s on 16 vCPUs (Intel Xeon).", "Together these used 28 vCPU-minutes."]}}